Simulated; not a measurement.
{"formula": "GeSi3", "space_group": "P-4m2", "property": "a dopant's or impurity's charge states, levels and formation energy", "of": {"defect": "Nb on Si's site", "site": ["Si", "2g", 0, 0.5, 0.2549]}, "series": ["Guests on Si's site in GeSi3 (P-4m2)", "Nb on Si's site in different crystals"], "results": {"r²SCAN": {"method": {"name": "r²SCAN supercell at one k-point, searched from several starting structures in PBEsol, corrected for its size, and set against HSE06's band edges, with the energies of the states that are stable or nearly so from a larger supercell of 96 atoms at four k-points", "program": "VASP 6.6.1 for the supercells and the alignment of the band edges, and our DFT code for the host's permittivities, gap in HSE06 and competing phases, with our own scripts for the search, the relaxations and the size correction", "known_error": "As it's run here, against 33 measured levels of 4d and 5d metals on a site (21 in Si or Ge), this method was 0.18 eV off on average, or 14% of the gap (35% at worst), and mostly too high, where guessing mid-gap is 26% off. Any that it didn't find in the gap (5) count as at its edge. That passed our mark. For impurities of all sorts it missed our pass mark in Ge, since it lacked over a fifth of the levels and it often mistook the change from one guest to another: 29 levels were 24% of the gap off on average, and mostly too high. The tests of the method as it's run here weren't blind: the calculation, and our rules for which values count, were refined after results on those cases had been seen, though nothing was fitted to them. Formation energies were checked only for 8 interstitial 3d metals in Si, and were 0.43 eV (16%) from measured ones on average, and mostly too low.", "formation_energies": "They are VASP's, all lowered by 0.01 eV, which is our DFT code's difference from it on single points at a charge of 0, each with its own elements. That is because VASP's PAW files here are lighter."}, "values": {"host_band_gap_in_HSE06_eV": 0.92, "stable_charges": [1, 0, -1], "transition_levels": [{"charges": "+1/0", "above_valence_band_eV": 0.41, "below_conduction_band_eV": 0.52}, {"charges": "0/-1", "above_valence_band_eV": 0.57, "below_conduction_band_eV": 0.36}], "formation_energy_with_fermi_level_at_valence_band_top_eV": {"+1": 4.13, "0": 4.54, "-1": 5.11, "-2": 6.86}, "formation_energy_with_fermi_level_in_mid_gap_eV": 4.54, "growth_for_these_energies": {"favours_the_defect": "most", "chemical_potentials_from_elements_at_0_K_eV": {"Nb": -1.6, "Si": 0.0}, "in_equilibrium_with": ["the phases into which the crystal would decompose, in its place", "elemental Si", "solid NbSi₂ from the Materials Project"]}, "unpaired_electrons": {"+1": 0, "0": 1, "-1": 2}}, "bader_charges": {"method": "Bader's partition of r²SCAN's density in our DFT code, on VASP's structures and spins, in units of e. They are usually much smaller than formal charges.", "doubt": "For this defect, or for many in silicon, our DFT code warned of the partition, or left some electrons in basins without a nucleus. So all these charges may be far off.", "by_the_cell's_charge": {"+1": {"guest": 0.96, "atom_that_it_replaces": 0.17, "nearest_neighbours": [{"element": "Ge", "count": 2, "mean_charge": -0.37, "in_the_perfect_crystal": -0.37}, {"element": "Si", "count": 2, "mean_charge": -0.24, "in_the_perfect_crystal": 0.05}]}, "0": {"guest": 0.96, "atom_that_it_replaces": 0.17, "nearest_neighbours": [{"element": "Ge", "count": 2, "mean_charge": -0.58, "in_the_perfect_crystal": -0.37}, {"element": "Si", "count": 2, "mean_charge": -0.17, "in_the_perfect_crystal": 0.05}]}, "−1": {"guest": 0.89, "atom_that_it_replaces": 0.17, "nearest_neighbours": [{"element": "Ge", "count": 2, "mean_charge": -0.56, "in_the_perfect_crystal": -0.37}, {"element": "Si", "count": 2, "mean_charge": -0.05, "in_the_perfect_crystal": 0.05}]}}}, "second_code": {"method": "Our DFT code repeated the stable states in r²SCAN as single points on VASP's structures and spins, with its own PAW files and its own energies of the elements. It then searched each for a lower electronic state, with the spin free and the atoms held. The structures, the band edges, any change in a larger supercell and any hydrogen-like estimate are taken from the first calculation, so those aren't checked.", "levels_above_valence_band": {"(+1/0)": {"VASP_eV": 0.41, "dft_eV": 0.38, "difference_as_percent_of_the_gap": -2.7}, "(0/−1)": {"VASP_eV": 0.57, "dft_eV": 0.56, "difference_as_percent_of_the_gap": -0.8}}, "formation_energy_from_the_elements_in_mid_gap": {"VASP_eV": 2.94, "dft_eV": 2.94, "difference_as_percent": -0.3}, "search_by_charge": {"+1": "It found no state more than 0.05 eV lower.", "0": "It found no state more than 0.05 eV lower.", "−1": "It found no state more than 0.05 eV lower."}}, "g0w0": {"method": "Our DFT code ran G₀W₀ from r²SCAN, without spin–orbit coupling, on the host's own cell, with a k-mesh of 4×4×3, and on the defect's closed shells, with the supercell's 48 sites and one k-point. A closed shell's quasiparticle gives the level with the atoms held, and our own code corrects that for the cell's size, taking its charge as a point. VASP's energy of the relaxation that follows is added where an electron leaves, and subtracted where one arrives. A level that takes several electrons at once is the mean of its steps. These levels weren't converged in the cell's size or checked against measurements, and a d or f level can depend strongly on the functional from which G₀W₀ starts.", "host's_gap_eV": 1.05, "levels": {"(+1/0)": {"r²SCAN's_level_as_percent_of_HSE06's_gap": 44, "G₀W₀'s_level_above_its_valence_band_eV": 0.42, "as_percent_of_its_gap": 40, "steps": [{"from_charge": 1, "to_charge": 0, "G₀W₀'s_level_with_the_atoms_held_eV": 0.65, "change_in_a_larger_supercell_eV": 0.11}]}}}}, "HSE06": {"method": {"name": "HSE06 supercell at one k-point, with the atoms relaxed from where r²SCAN left them after a search in PBEsol, and corrected for its size, with r²SCAN's changes of energy in a larger supercell of 96 atoms at four k-points", "program": "Our DFT code, after the semilocal runs in VASP 6.6.1, with our own scripts for the search, the relaxations and the size correction", "known_error": "As it's run here, against 33 measured levels of 4d and 5d metals on a site (21 in Si or Ge), this method was 0.12 eV off on average, or 10% of the gap (32% at worst), and mostly too high, where guessing mid-gap is 26% off. Any that it didn't find in the gap (6) count as at its edge. That passed our mark. For impurities of all sorts it missed our pass mark in Ge, since it lacked over a fifth of the levels and it often mistook the change from one guest to another: 30 levels were 24% of the gap off on average, and mostly too high. The tests of the method as it's run here weren't blind: the calculation, and our rules for which values count, were refined after results on those cases had been seen, though nothing was fitted to them."}, "values": {"host_band_gap_eV": 0.91, "stable_charges": [1, 0, -1], "transition_levels": [{"charges": "+1/0", "above_valence_band_eV": 0.38, "below_conduction_band_eV": 0.53}, {"charges": "0/-1", "above_valence_band_eV": 0.56, "below_conduction_band_eV": 0.36}], "capture_of_a_carrier": {"check_of_the_relaxation_energy": {"method": "r²SCAN in VASP, on its own structures, corrected for each cell's size", "in_96_atoms_with_four_k_points_eV": 0.23, "note": "If the defect's level is nearly degenerate, those four can hide a real Jahn–Teller distortion, and that cell's value may itself be too low."}, "doubt": "In r²SCAN a larger supercell with four k-points makes the relaxation energy 32% lower. If the defect's level is nearly degenerate, those four can hide a real Jahn–Teller distortion, and that cell's value may itself be too low. Neither cell's value is known to be right. This capture's own is the first cell's, so it and the distance, Huang–Rhys factor, barrier and emission that go with it can't be trusted. The zero-phonon line doesn't depend on it.", "charge_before": 1, "captures": "electron", "zero_phonon_line_eV": 0.53, "relaxation_energy_eV": 0.27, "huang_rhys_factor": null, "classical_barrier_to_nonradiative_capture_eV": null, "emission_peak_if_radiative_eV": null, "emission_width_at_300_K_eV": null}}}, "DD-RSH-CAM": {"method": {"name": "DD-RSH-CAM supercell at one k-point, with the atoms relaxed from where r²SCAN left them after a search in PBEsol, and corrected for its size, with r²SCAN's changes of energy in a larger supercell of 96 atoms at four k-points", "program": "Our DFT code, after the semilocal runs in VASP 6.6.1, with our own scripts for the search, the relaxations and the size correction", "known_error": "As it's run here, against 31 measured levels of 4d and 5d metals on a site (21 in Si or Ge), this method was 0.17 eV off on average, or 13% of the gap (32% at worst), and mostly too high, where guessing mid-gap is 25% off. Any that it didn't find in the gap (6) count as at its edge. That passed our mark. It gave no value for 2 more. For impurities of all sorts it missed our pass mark in Ge, since it lacked over a fifth of the levels and it often mistook the change from one guest to another: 30 levels were 23% of the gap off on average, and mostly too high. The tests of the method as it's run here weren't blind: the calculation, and our rules for which values count, were refined after results on those cases had been seen, though nothing was fitted to them."}, "values": {"host_band_gap_eV": 0.86, "stable_charges": [1, 0, -1], "transition_levels": [{"charges": "+1/0", "below_conduction_band_eV": 0.39}, {"charges": "0/-1", "above_valence_band_eV": 0.5, "below_conduction_band_eV": 0.37}]}}}, "formation_energy_from_the_elements_in_mid_gap": {"about": "The guest comes from its element at 0 K, and any atom that it replaces returns to its own, so no compound limits their chemical potentials. The Fermi level is in the middle of HSE06's gap, and each method has its own lowest charge there. The elements have r²SCAN's structures and magnetic orders in each method, but for weak moments and moves worth under 0.05 eV, and any change that r²SCAN found in a larger supercell is added in each. Unless it's noted otherwise, the r²SCAN and rev-vdW-DF2 values are VASP's, shifted by our DFT code's difference from it on single points in r²SCAN. The HSE06 value comes from the same code and supercells as its levels, with no dispersion forces. The rev-vdW-DF2 value comes from single points in VASP on r²SCAN's structures and spins, at each charge within 0.5 eV of the lowest in r²SCAN. HSE06's and rev-vdW-DF2's formation energies haven't been checked against measurements. The charge in mid-gap is 0 in r²SCAN, 0 in HSE06, +1 in rev-vdW-DF2. HSE06's value rests on elemental Nb, and a hybrid is poorly suited to a metal with partly filled d bands.", "r²SCAN": {"program": "VASP, shifted towards our DFT code", "charge": 0, "energy_eV": 2.94}, "HSE06": {"program": "our DFT code", "charge": 0, "energy_eV": 3.05, "by_charge_with_fermi_level_at_valence_band_top_eV": {"+1": 2.67, "0": 3.05, "−1": 3.61}}, "rev-vdW-DF2": {"program": "VASP, shifted towards our DFT code", "charge": 1, "energy_eV": 2.88}, "agreement": {"on_the_sign": "they agree", "spread_eV": 0.17, "spread_as_percent_of_the_mean_size": 6}}, "explaining_quantities": {"about": "These are for the first supercell, and the charges that came out stable, except those whose energy is only an estimate. Each functional relaxes from the last one's structure, and stops once it's predicted to gain under 8 meV more (16 in r²SCAN, after its first step), so distances may be a few hundredths of an Å off its own minimum, or still the last one's. One k-point can split bonds that should be equal, by as much as 6% for a soft centre in a narrow gap, and so a splitting of that size doesn't show a real distortion. A guest's move off its site may be false too. Orbitals are Kohn–Sham ones at the supercell's one k-point, which misses the band edges, and count from that functional's own valence-band top with no correction for the cell's charge, so they aren't transition levels. The nearest atoms needn't all be bonded.", "host_band_edges_on_r²SCAN's_structure_with_the_mean_potentials_aligned": {"r²SCAN": {"valence_band_top_eV": 0.0, "conduction_band_bottom_eV": 0.57}, "HSE06": {"valence_band_top_eV": -0.23, "conduction_band_bottom_eV": 0.69}}, "host_static_permittivity_in_r²SCAN_principal_values": [12.4, 12.4, 12.4], "r²SCAN": {"moments_and_shares": "within VASP's atomic spheres", "nearest_atoms_of_the_replaced_atom_Å": {"Si": [2.36, 2.36], "Ge": [2.39, 2.39]}, "by_charge": {"+1": {"nearest_atoms_Å": {"Si": [2.46, 2.47, 3.07], "Ge": [2.49, 2.81]}, "guest_off_its_site_Å": 0.9, "the_cell's_moment_μB": 0, "highest_filled_orbital": {"eV": -0.31, "percent_on_the_guest": 12}, "lowest_empty_orbital": {"eV": 0.57, "percent_on_the_guest": 65}}, "0": {"nearest_atoms_Å": {"Si": [2.52, 2.53], "Ge": [2.54, 2.54]}, "guest_off_its_site_Å": 0.01, "largest_move_of_a_host_atom_Å": 0.16, "the_cell's_moment_μB": 1, "moment_on_the_guest_μB": 0.66, "highest_filled_orbital": {"eV": -0.14, "percent_on_the_guest": 75}, "lowest_empty_orbital": {"eV": 0.32, "percent_on_the_guest": 76}}, "-1": {"nearest_atoms_Å": {"Si": [2.51, 2.51], "Ge": [2.53, 2.53]}, "guest_off_its_site_Å": 0.02, "largest_move_of_a_host_atom_Å": 0.16, "the_cell's_moment_μB": 2, "moment_on_the_guest_μB": 1.17, "highest_filled_orbital": {"eV": 0.13, "percent_on_the_guest": 76}, "lowest_empty_orbital": {"eV": 1.1, "percent_on_the_guest": 21}}}}, "HSE06": {"moments_and_shares": "Hirshfeld's and Voronoi's, in our DFT code", "nearest_atoms_of_the_replaced_atom_Å": {"Si": [2.36, 2.36], "Ge": [2.39, 2.39]}, "by_charge": {"+1": {"nearest_atoms_Å": {"Si": [2.46, 2.46], "Ge": [2.5, 2.81]}, "guest_off_its_site_Å": 0.89, "the_cell's_moment_μB": 0, "highest_filled_orbital": {"eV": -0.35, "percent_on_the_guest": 7}, "lowest_empty_orbital": {"eV": 1.0, "percent_on_the_guest": 37}}, "0": {"nearest_atoms_Å": {"Si": [2.51, 2.52], "Ge": [2.53, 2.53]}, "guest_off_its_site_Å": 0.01, "largest_move_of_a_host_atom_Å": 0.15, "the_cell's_moment_μB": 1, "moment_on_the_guest_μB": 0.8, "highest_filled_orbital": {"percent_on_the_guest": 44}, "lowest_empty_orbital": {"eV": 0.85, "percent_on_the_guest": 48}}, "-1": {"nearest_atoms_Å": {"Si": [2.5, 2.5], "Ge": [2.52, 2.52]}, "guest_off_its_site_Å": 0.02, "largest_move_of_a_host_atom_Å": 0.15, "the_cell's_moment_μB": 2, "moment_on_the_guest_μB": 1.45, "highest_filled_orbital": {"eV": 0.02, "percent_on_the_guest": 54}, "lowest_empty_orbital": {"eV": 1.48, "percent_on_the_guest": 7}}}}, "DD-RSH-CAM": {"moments_and_shares": "Hirshfeld's and Voronoi's, in our DFT code", "nearest_atoms_of_the_replaced_atom_Å": {"Si": [2.36, 2.36], "Ge": [2.39, 2.39]}, "by_charge": {"+1": {"nearest_atoms_Å": {"Si": [2.45, 2.46, 3.06], "Ge": [2.51, 2.8]}, "guest_off_its_site_Å": 0.9, "largest_move_of_a_host_atom_Å": 0.49, "the_cell's_moment_μB": 0, "highest_filled_orbital": {"percent_on_the_guest": 7}, "lowest_empty_orbital": {"eV": 0.96, "percent_on_the_guest": 35}}, "0": {"nearest_atoms_Å": {"Si": [2.5, 2.51], "Ge": [2.53, 2.54]}, "guest_off_its_site_Å": 0.0, "largest_move_of_a_host_atom_Å": 0.15, "the_cell's_moment_μB": 1, "moment_on_the_guest_μB": 0.81, "highest_filled_orbital": {"eV": -0.36, "percent_on_the_guest": 38}, "lowest_empty_orbital": {"eV": 0.78, "percent_on_the_guest": 47}}, "-1": {"nearest_atoms_Å": {"Si": [2.49, 2.49], "Ge": [2.52, 2.53]}, "guest_off_its_site_Å": 0.02, "largest_move_of_a_host_atom_Å": 0.15, "the_cell's_moment_μB": 2, "moment_on_the_guest_μB": 1.45, "highest_filled_orbital": {"eV": -0.06, "percent_on_the_guest": 52}, "lowest_empty_orbital": {"eV": 1.4, "percent_on_the_guest": 8}}}}}, "structure": {"host": {"relaxed_in": "r²SCAN", "relaxed_by": "our DFT code", "cell": {"a": 3.886, "c": 5.493}, "sites": [["Ge", "1a", 0, 0, 0], ["Si", "1c", 0.5, 0.5, 0.5], ["Si", "2g", 0, 0.5, 0.2549]], "starting_structure": "an ordered model of a disordered alloy, made by putting other elements into a structure from the Materials Project or the Crystallography Open Database and relaxing it with the learned potential PET-OMat"}, "defect_in_r²SCAN": {"supercell_vectors_Å": [[-3.886, -7.771, -5.493], [3.886, -7.771, 5.493], [-7.771, 3.886, 5.493]], "the_16_nearest_atoms_from_the_guest_by_charge_Å": {"+1": [["Si", -2.13, -0.9, 0.86], ["Si", 2.14, -0.87, 0.86], ["Ge", 0.03, 1.22, -2.17], ["Ge", 0.0, -2.29, -1.64], ["Si", 0.04, 3.05, -0.4], ["Si", -1.91, 1.16, 2.13], ["Si", 1.95, 1.2, 2.14], ["Ge", 0.02, 1.19, 3.56], ["Si", -1.96, 3.13, 0.86], ["Si", 2.0, 3.2, 0.93], ["Si", 1.97, -2.76, 2.25], ["Si", -1.98, -2.77, 2.25], ["Si", -4.01, -0.73, -0.5], ["Si", 4.0, -0.77, -0.56], ["Si", -2.01, 1.23, -3.39], ["Si", 2.04, 1.24, -3.4]], "0": [["Si", -2.08, 0.02, 1.43], ["Si", 2.07, 0.0, 1.44], ["Ge", -0.01, 2.05, -1.5], ["Ge", -0.01, -2.05, -1.5], ["Si", -1.96, -1.95, 2.71], ["Si", -0.01, 3.88, 0.02], ["Si", 0.0, -3.88, 0.01], ["Si", 1.96, 1.97, 2.72], ["Si", 1.98, -1.96, 2.72], ["Si", -1.98, 1.97, 2.72], ["Si", 3.92, 0.01, 0.02], ["Si", -3.93, 0.0, -0.02], ["Si", 1.97, 1.96, -2.84], ["Si", 1.96, -1.96, -2.84], ["Si", -1.98, -1.96, -2.84], ["Si", -1.97, 1.97, -2.84]], "-1": [["Si", 2.05, 0.02, 1.45], ["Si", -2.07, 0.01, 1.42], ["Ge", -0.03, -2.03, -1.51], ["Ge", -0.02, 2.03, -1.51], ["Si", -0.01, -3.85, 0.0], ["Si", -0.03, 3.87, 0.0], ["Si", 1.97, -1.94, 2.72], ["Si", -1.99, -1.94, 2.72], ["Si", 1.96, 1.98, 2.72], ["Si", 3.9, 0.02, 0.03], ["Si", -2.0, 1.96, 2.72], ["Si", -3.92, 0.0, -0.02], ["Si", 1.94, -1.96, -2.85], ["Si", 1.94, 1.98, -2.86], ["Si", -1.97, 1.98, -2.85], ["Si", -1.98, -1.98, -2.85]]}}}, "notes": {"on all the methods": ["Charges from +1 to −3 were calculated, in a supercell of 48 atoms whose images lie 10.3 Å apart. There, at one mean-value k-point, away from Γ, VASP relaxed 82 defect structures with PBEsol, and then, with r²SCAN, the best at each charge that the defect held. A relaxation stops, often at its first step in the second functional, once it is predicted to gain under 4 meV more in the first or 8 meV in the second (16 after its first step), and that gain is counted. One that runs out of steps may have up to 50 meV left. The size correction (after Kumagai and Oba) uses a static permittivity of 12.4. Of the structures in PBEsol, 36 began from random distortions on the reported site, at charges of +1, 0 and −1. Where PBEsol left other forms near the best there, the lowest few were relaxed in r²SCAN too. Next, five in PBEsol began from the best structure of a nearby charge. Of the forms from PBEsol, the best with the guest on its site was also relaxed in r²SCAN, however high it lay, at +1 and 0. That stage lowered the first supercell's own state by 0.16 eV at 0. Since the first supercell's size can decide between close structures, four more of them, at charges of 0 and −1, were relaxed in r²SCAN in a larger one too. No clearly lower state came of that. Each of two sites of Si had its own search through the charges. The numbers here are for the site Si2, on which the defect costs least in r²SCAN, to within 0.05 eV, at a charge of −1.", "The levels on the other site are only for information, and are from r²SCAN's energies in the first supercell, counted from HSE06's valence-band top. On Si1 it costs 0.14 eV more in mid-gap, and has (+1/−1) at 0.48 eV.", "Only the nearest neighbours are listed, so longer bonds may be left out.", "An element's sites are numbered in the order in which the structure lists them.", "Every value leaves out spin–orbit coupling, which in r²SCAN narrows the host's gap by 0.04 eV (7%).", "The host was relaxed with its symmetry kept. On a coarser k-mesh that both codes took, VASP's gap with the supercell's PAW files differs from our DFT code's in HSE06 by +0.010 eV (+1.1%), and in DD-RSH-CAM by +0.031 eV (+3.5%).", "DD-RSH-CAM's share of exact exchange comes from the electronic permittivity in r²SCAN, and wasn't made self-consistent. Fitted to the screening in the random-phase approximation on r²SCAN's bands, its inverse range is 1.23 Å⁻¹.", "The search can still miss a lower structure. In 91 settled defects of a random sample, twelve further random starting structures at each charge that they held lowered the least energy at some Fermi level by over 0.1 eV in 11, in r²SCAN's first supercell. The median of those falls was 0.4 eV (17% of the gap), and the largest 1.9 eV. Counting unstable charges too, 27 of 424 states fell by over 0.1 eV. This record's values include no such further random structures.", "At a charge of 0, the search's last stage replaced its earlier state, for a gain of under 0.5 eV. That earlier state could still be the lower in a larger supercell or a hybrid.", "To scale any error here, 0.1 eV is 11% of this crystal's gap in HSE06. The tests and other runs of ours that the methods' notes cite mostly used earlier builds of the programs."], "on r²SCAN": ["Aligned by the mean electrostatic potential, HSE06's valence-band top lies 0.23 eV below r²SCAN's, and its conduction-band bottom 0.12 eV above r²SCAN's, whose gap is 0.57 eV with the supercell's settings. Unless it is said below, a deep level stays put while those edges move, so its depth changes by that edge's shift.", "With r²SCAN, VASP also relaxed the states that are stable or nearly so in a larger supercell, of 96 atoms whose images lie 13.5 Å apart, and corrected them likewise. That changed their energies by +0.05 eV at +1, +0.16 eV at 0 and +0.17 eV at −1. In that cell they and the perfect crystal were last relaxed with four k-points in place of one, which by itself changed their energies by up to 0.11 eV. The results include those changes, while the structures and the relaxation that follows a capture are the first cell's. Any other charge takes the change of the nearest one that was repeated. Counting from the valence-band top, the first cell alone gave (+1/0) at 0.30 eV; (0/−1) at 0.56 eV. A still larger cell might move (+1/0) and the formation energy by up to as much again, either way.", "At a charge of +1, it has 2 Si at 2.47 Å and 2 Ge at 2.49 to 2.81 Å, where Si had 2 Si at 2.36 Å and 2 Ge at 2.39 Å, and lies 0.9 Å off the site. At a charge of 0, with one unpaired electron and 85% of the atoms' spin on one Nb, it has 2 Si at 2.52 Å and 2 Ge at 2.54 Å, where Si had 2 Si at 2.36 Å and 2 Ge at 2.39 Å. At a charge of −1, with two unpaired electrons and 83% of the atoms' spin on one Nb, it has 2 Si at 2.51 Å and 2 Ge at 2.53 Å, where Si had 2 Si at 2.36 Å and 2 Ge at 2.39 Å.", "These energies put the crystal 8 meV per atom above its competing phases of other formulas, which is within the functional's error, so it is taken as level with them, which narrows the chemical potentials' range or fixes them.", "At a charge of +1 the defect can capture an electron from the conduction-band bottom, which frees 0.52 eV. The atoms then move, by 10.5 amu^½ Å in mass-weighted distance, and give 0.34 eV to phonons. By the forces that set off that motion, the phonons' mean energy is 17 meV. Any error in HSE06's gap passes into these energies. This isn't the light of a transition within Nb's own d or f shells, which wasn't calculated. In our tests of an earlier version of this method in GaN, emission peaks were 0.15 to 0.9 eV too low, or 4 to 26% of its gap. In r²SCAN a larger supercell with four k-points makes the relaxation energy 32% lower. If the defect's level is nearly degenerate, those four can hide a real Jahn–Teller distortion, and that cell's value may itself be too low. Neither cell's value is known to be right. This capture's own is the first cell's, so it and the distance, Huang–Rhys factor, barrier and emission that go with it can't be trusted. The zero-phonon line doesn't depend on it.", "Where Nb has a partly filled d or f shell, its levels are less sure, since r²SCAN misplaces such a shell.", "With the Fermi level at the valence-band top, the formation energy is 8.64 eV at a charge of −3. By these runs that charge is never stable, and in a larger cell the defect may not keep it.", "At a charge of −2, where it isn't stable, the last carriers may be the band's own, which only so small a cell holds near the defect. The charge 0 is stable by only 0.08 eV, which is within this method's error, so it may not be stable at all.", "The chemical potentials rest on energies at 0 K in r²SCAN, by our DFT code, of the elements, the host and any competing phases, each relaxed within its symmetry and searched for lower magnetic states in small cells. Those phases were picked from lists of known and predicted crystals by earlier calculations and learned potentials' estimates, so one may have been missed. Unmeasured cells that seem to be only the host with a little of the guest weren't counted."], "on HSE06": ["Our DFT code then relaxed the perfect cell and five of the defect's structures in HSE06, on the same lattice. The perfect cell's atoms hardly moved. The valence-band top and the gap of 0.91 eV are HSE06's by our DFT code for the crystal's own cell, whose atoms were relaxed likewise, but on a k-mesh and with its symmetry kept. That narrowed the gap by 0.01 eV.", "At each structure's end our DFT code searched for a lower electronic state, with the net spin free. The atoms were held in that search, so it can miss a state that is lower only once they have moved. At a charge of −3 it found a state 0.05 eV lower, with a net moment of 0.0 μB, which isn't counted, since a carrier is in a band or a wide orbital there, which gains too much by exchange with itself in so small a cell.", "With r²SCAN, VASP also relaxed the states that are stable or nearly so in a larger supercell, of 96 atoms whose images lie 13.5 Å apart, and corrected them likewise. That changed their energies by +0.05 eV at +1, +0.16 eV at 0 and +0.17 eV at −1. In that cell they and the perfect crystal were last relaxed with four k-points in place of one, which by itself changed their energies by up to 0.11 eV. HSE06 wasn't run in that cell, and its energies at those charges are given the same changes. A still larger cell might move a level by up to as much again, either way. Any other charge takes the change of the nearest one that was repeated.", "As the Fermi level rises through the gap, the defect's charge goes from +1 to 0, then −1. (+1/0) lies 0.38 eV above the valence-band top and 0.53 eV below the conduction-band bottom. (0/−1) lies 0.56 eV above the valence-band top and 0.36 eV below the conduction-band bottom.", "Counting from the valence-band top, the study from r²SCAN's energies, in HSE06's gap of 0.92 eV on r²SCAN's structure, has (+1/0) at 0.41 eV; (0/−1) at 0.57 eV.", "At a charge of +1, it has 2 Si at 2.46 Å and 2 Ge at 2.50 to 2.81 Å, where Si had 2 Si at 2.36 Å and 2 Ge at 2.39 Å, and lies 0.9 Å off the site. At a charge of 0, with one unpaired electron and 80% of the atoms' spin on one Nb, it has 2 Si at 2.51 Å and 2 Ge at 2.53 Å, where Si had 2 Si at 2.36 Å and 2 Ge at 2.39 Å. At a charge of −1, with two unpaired electrons and 72% of the atoms' spin on one Nb, it has 2 Si at 2.50 Å and 2 Ge at 2.52 Å, where Si had 2 Si at 2.36 Å and 2 Ge at 2.39 Å.", "The defect's own relaxation in HSE06 gained 0.01 eV at +1, 0.00 eV at 0, 0.00 eV at −1, 0.01 eV at −2 and 0.01 eV at −3.", "At a charge of +1 the defect can capture an electron from the conduction-band bottom, which frees 0.53 eV. The atoms then move, by 10.3 amu^½ Å in mass-weighted distance, and give 0.27 eV to phonons. By the forces that set off that motion, the phonons' mean energy is 14 meV. Any error in HSE06's gap passes into these energies. This isn't the light of a transition within Nb's own d or f shells, which wasn't calculated. This hybrid's light, as it's calculated here, wasn't checked against measurement. In r²SCAN a larger supercell with four k-points makes the relaxation energy 32% lower. If the defect's level is nearly degenerate, those four can hide a real Jahn–Teller distortion, and that cell's value may itself be too low. Neither cell's value is known to be right. This capture's own is the first cell's, so it and the distance, Huang–Rhys factor, barrier and emission that go with it can't be trusted. The zero-phonon line doesn't depend on it.", "Where Nb has a partly filled d or f shell, its levels are less sure, since its starting structures and spins come from semilocal functionals, and a hybrid too can misplace such a shell.", "The charge 0 is stable by only 0.09 eV, which is within this method's error, so it may not be stable at all."], "on DD-RSH-CAM": ["Our DFT code then relaxed the perfect cell and five of the defect's structures in DD-RSH-CAM, on the same lattice. The perfect cell's atoms hardly moved. The valence-band top and the gap of 0.86 eV are DD-RSH-CAM's by our DFT code for the crystal's own cell, whose atoms were relaxed likewise, but on a k-mesh and with its symmetry kept. That narrowed the gap by 0.03 eV. DD-RSH-CAM's share of exact exchange falls from 100% at short range to 8% at long range, which is the inverse of the crystal's electronic permittivity, and is half way between at 0.4 Å.", "At each structure's end our DFT code searched for a lower electronic state, with the net spin free. The atoms were held in that search, so it can miss a state that is lower only once they have moved. At a charge of −3 it found a state 0.06 eV lower, with a net moment of 0.0 μB, which isn't counted, since a carrier is in a band or a wide orbital there, which gains too much by exchange with itself in so small a cell.", "With r²SCAN, VASP also relaxed the states that are stable or nearly so in a larger supercell, of 96 atoms whose images lie 13.5 Å apart, and corrected them likewise. That changed their energies by +0.05 eV at +1, +0.16 eV at 0 and +0.17 eV at −1. In that cell they and the perfect crystal were last relaxed with four k-points in place of one, which by itself changed their energies by up to 0.11 eV. DD-RSH-CAM wasn't run in that cell, and its energies at those charges are given the same changes. A still larger cell might move a level by up to as much again, either way. Any other charge takes the change of the nearest one that was repeated.", "As the Fermi level rises through the gap, the defect's charge goes from +1 to 0, then −1. (+1/0) lies 0.47 eV above the valence-band top and 0.39 eV below the conduction-band bottom. (0/−1) lies 0.50 eV above the valence-band top and 0.37 eV below the conduction-band bottom.", "Counting from the valence-band top, the study from r²SCAN's energies, in HSE06's gap of 0.9 eV, has (+1/0) at 0.41 eV; (0/−1) at 0.57 eV. That puts (+1/0) 0.52 eV and (0/−1) 0.36 eV below HSE06's conduction-band bottom.", "At a charge of +1, it has 2 Si at 2.46 Å and 2 Ge at 2.51 to 2.80 Å, where Si had 2 Si at 2.36 Å and 2 Ge at 2.39 Å, and lies 0.9 Å off the site. At a charge of 0, with one unpaired electron and 80% of the atoms' spin on one Nb, it has 2 Si at 2.50 Å and 2 Ge at 2.53 Å, where Si had 2 Si at 2.36 Å and 2 Ge at 2.39 Å. At a charge of −1, with two unpaired electrons and 73% of the atoms' spin on one Nb, it has 2 Si at 2.49 Å and 2 Ge at 2.53 Å, where Si had 2 Si at 2.36 Å and 2 Ge at 2.39 Å.", "The defect's own relaxation in DD-RSH-CAM gained 0.01 eV at +1, 0.01 eV at 0, 0.01 eV at −1, 0.01 eV at −2 and 0.01 eV at −3.", "At a charge of 0 the defect can capture a hole from the valence-band top, which frees 0.47 eV. Its luminescence isn't settled, since in one parabola the forces would account for under half of the relaxation within the cell (as where a bond forms or breaks, or more rarely where one k-point sets the two states' unlike orientations apart in energy). The atoms then move, by 10.5 amu^½ Å in mass-weighted distance. Any error in DD-RSH-CAM's gap passes into these energies.", "Where Nb has a partly filled d or f shell, its levels are less sure, since its starting structures and spins come from semilocal functionals, and a hybrid too can misplace such a shell.", "The charge 0 is stable by only 0.02 eV, which is within this method's error, so it may not be stable at all."]}, "run_times": ["HSE06 single point, with a search for lower states, in our DFT code, 2 runs (48 atoms): 65 to 210 s each on 8 vCPUs (AMD EPYC).", "HSE06 relaxation, with a search for lower states, in our DFT code, 6 runs (48 atoms): 29 to 1,199 s each on 8 vCPUs (AMD EPYC, Intel Xeon).", "HSE06 band edges of the host in our DFT code (4 atoms): 4 s on 16 vCPUs (AMD EPYC).", "HSE06 relaxation of the host's own cell in our DFT code (4 atoms): 11 s on 8 vCPUs (Intel Xeon).", "HSE06 band edges of the host in our DFT code (4 atoms): 14 s on 8 vCPUs (Intel Xeon).", "DD-RSH-CAM single point, with a search for lower states, in our DFT code, 2 runs (48 atoms): 47 to 68 s each on 8 vCPUs (AMD EPYC).", "DD-RSH-CAM relaxation, with a search for lower states, in our DFT code, 7 runs (48 atoms): 33 to 498 s each on 8 vCPUs (AMD EPYC, Intel Xeon).", "DD-RSH-CAM band edges of the host in our DFT code (4 atoms): 4 s on 16 vCPUs (AMD EPYC).", "DD-RSH-CAM relaxation of the host's own cell in our DFT code (4 atoms): 11 s on 8 vCPUs (AMD EPYC).", "DD-RSH-CAM band edges of the host in our DFT code (4 atoms): 12 s on 8 vCPUs (Intel Xeon).", "HSE06 single point of a reference in our DFT code, 2 runs (1 to 2 atoms): 7 to 20 s each on 8 vCPUs (AMD EPYC).", "r²SCAN single point, with a search for lower states, in our DFT code, 4 runs (48 atoms): 25 to 94 s each on 8 vCPUs (AMD EPYC, Intel Xeon).", "r²SCAN single point of a reference in our DFT code, 2 runs (1 to 2 atoms): 2 to 4 s each on 8 vCPUs (AMD EPYC).", "G₀W₀ of the host in our DFT code (4 atoms): 14 s on 16 vCPUs (Intel Xeon).", "G₀W₀ of a doped supercell in our DFT code (48 atoms): 155 s on 16 vCPUs (Intel Xeon)."]}